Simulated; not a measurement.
{"material": "amorphous Si₀.₇Ga₀.₃O₁.₈₅ on GaN", "family": "amorphous insulators on GaN and silicon carbide", "design": {"channel": "GaN", "host": "Si", "guest": "Ga", "share": 0.3, "nitrogen": 0}, "what": "band alignment of amorphous Si₀.₇Ga₀.₃O₁.₈₅ on GaN(0001)", "method": "The line-up is the mean of 10 stacks in r²SCAN, and the insulator's edges are the median of 6 vibrating cells in dielectric-dependent PBE0. All were quenched with the learned potential PET-MAD. The channel's edges are HSE06's, with spin–orbit coupling. The code is our DFT code, but for the channel's lattice and spin–orbit shift and the permittivity, which are VASP's. The interfaces are abrupt, with no interlayer. A stack has a gap if r²SCAN gives it over 0.3 eV at its one k-point. The others are averaged in, and the barriers are unsound if they are the majority. The optical permittivity is from r²SCAN in VASP.", "check_against_measurements": {"summary": "Barriers for holes were compared with 18 photoemission values from three groups, mostly of simple oxides on GaN. A change of insulator within one group's values was 0.63 eV off, against 1.03 eV for predicting no change, but among the metal oxides alone it was hardly better than predicting no change. Barriers for electrons failed the same check (1.6 eV off, no better than no change), and oxynitrides, the interface's own dipole and the other properties are unchecked.", "properties": {"barrier for holes": {"bar": "missed, with an error in a change of 0.63 eV, where 0.5 was allowed and predicting no change gives 1.03", "least_change_taken_as_resolved": "0.65 eV"}}, "failed": {"barrier for electrons": "an error in a change of 1.63 eV, against a bar of 0.50 and 1.60 for predicting no change"}}, "known_limit": "Against 12 measured cases on GaN and SiC, ten of this method's conduction edges were within about 0.8 eV, as often high as low. MgO's was about 3 eV too low, and that of an oxide of Al and Ti 1.5 eV too high. So a change in the barrier for electrons between insulators was no better than predicting none.", "caveats": ["By our own rule, a cell is partly crystallised if its cations' strongest Bragg peak is over half a perfect crystal's. Glassy ones have 0.15 to 0.4 of it, and some lie between.", "The hybrid's gaps of these glasses can miss those of real films by about 2 eV either way. Silica's is 9.9 eV against a measured 8.9 (Afanas'ev and Stesmans, 2000), and MgO's barriers on GaN are 2.3 eV for holes and 0.1 for electrons, against a measured 1.2 and 2.8 (Supardan and colleagues, 2019)."], "against_photoemission": "This very pair wasn't compared. In the check's SiO₂ on GaN, the barrier for holes is within 0.1 eV of the median of 2 series of measurements (whose values span 1.2 eV). This design may miss by another amount.", "percent_of_stacks_with_a_gap": 100.0, "channel_gap_ev": 3.154, "values": {"electron_barrier_ev": 2.946, "hole_barrier_ev": 1.957, "insulator_gap_ev": 8.057, "density_g_cm3": 2.716, "optical_permittivity": 2.291}, "standard_errors_of_sampling": {"electron_barrier_ev": 0.164, "hole_barrier_ev": 0.175, "insulator_gap_ev": 0.12, "density_g_cm3": 0.038, "optical_permittivity": 0.017}, "partly_crystallised_but_counted_with_the_rest": {"stacks": "0 of 10", "cells_of_the_glass": "0 of 6"}, "definitions": "The barrier for holes is the channel's valence edge less the insulator's, and that for electrons is the insulator's conduction edge less the channel's. By our own rule, the glass's valence edge passes over one filled level for every 20 anions, which in oxides usually puts it 0.2 to 0.7 eV under the highest, and with nitrogen can put it further. Its conduction edge passes over up to as many empty levels that are spread over fewer than ten atoms.", "run_times": ["r²SCAN and HSE06 on the channel's crystal in our DFT code (4 atoms): 11 s on 16 vCPUs (Intel Xeon).", "melt, quench and vibrations of the glass with PET-MAD, 6 runs (114 atoms): 1,283 to 2,801 s each on 4 vCPUs (AMD EPYC, Intel Xeon).", "r²SCAN relaxation of the glass in our DFT code, 6 runs (114 atoms): 145 to 784 s each on 16 vCPUs (AMD EPYC, Intel Xeon).", "levels of the glass in our DFT code, once with HSE06 and twice with dielectric-dependent PBE0, 6 runs (114 atoms): 273 to 791 s each on 16 vCPUs (AMD EPYC, Intel Xeon).", "melt and quench of the insulator on the channel with PET-MAD, 10 runs (291 atoms): 973 to 1,853 s each on 16 vCPUs (AMD EPYC, Intel Xeon).", "r²SCAN relaxation of the stack in our DFT code, 10 runs (381 atoms): 405 to 937 s each on 16 vCPUs (AMD EPYC, Intel Xeon)."]}